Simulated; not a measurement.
{"film": "amorphous TiO₂", "guest": "Ga", "charge": "+3", "method": "Plane-wave PAW DFT in our DFT code, at Γ, in fixed periodic cells with one added atom of the guest. Many starts were proposed by a learned potential, and r²SCAN found every structure here, with a cutoff of 330 eV, coarse grids and a held total spin. Energies are single points at those structures, with a free spin and the program's search for lower electronic states, in r²SCAN, r²SCAN+rVV10 and PBEsol at 570 eV, and in HSE06 and DD-PBE0 at 510 eV. (The cutoffs are smooth, and the program's warnings quote their upper ends, 10% higher.) Another method may prefer another site, spin or path than r²SCAN's. DD-PBE0 is PBE0 with 1/ε∞ of exact exchange, here 0.18. A full shell with a wide gap was tested for a magnetic state only in r²SCAN. There is no spin–orbit coupling, and no thermal or zero-point term. A cell's highest filled and lowest empty Kohn–Sham levels are given where they lie at the guest, shifted for its images, which can put them outside the gap.", "cells": "The film is modelled by 6 periodic cells, with no surface, which were chosen from 8 for a low energy and a wide gap. First the learned potential PET-MAD-S 1.6 quenched them from the melt at a median rate of about 50 K/ps, with springs to keep hot anions from pairing. r²SCAN, in an earlier build of our DFT code, then aged each by keeping whichever of over 100 local disturbances lowered it, and r²SCAN+rVV10 relaxed it to zero stress. This record uses 3 of them.", "check_against_measurements": "This film and charge haven't been checked. In the method's main check, which it missed, singly charged ions' barriers in SiO₂ and As₂Se₃ were about a quarter too low. Six looser comparisons were from 56% too low to 31% too high, and four disputed or doubtful measurements were missed by factors of 2 to 9.", "known_errors": "Cells' barriers scatter by a median 21% of their mean. A missed chain leaves a barrier too high, and a missed site too low. Searched twice as hard from another seed, 11 barriers under 2.8 eV moved by a mean of 7% (37% at worst). Higher ones are usually too high: 11 moved by a mean of 12% (39% at worst), mostly downwards. The RPA, at r²SCAN's structures, differed from 113 full shells' barriers by a mean of 4%, and VASP's r²SCAN from 14 barriers by 1%. In cells four times as large, 9 barriers at charge +1 moved by a mean of 1.4%, and 3 other saddles weren't found again. Real films have rarer and deeper traps, and other defects, than a few small cells do.", "film_alone": {"atoms_in_a_cell": {"O": 72, "Ti": 36}, "density_g_per_cm3": 3.83, "r²SCAN_permittivity_at_Γ_as_a_median_of_three_cells": {"static": 33.0, "optical": 5.44}, "gap_at_Γ_eV": {"r²SCAN": 3.01, "r²SCAN+rVV10": 3.01, "PBEsol": 2.63, "HSE06": 4.2, "DD-PBE0": 4.3}}, "definitions": "A cell's barrier is the highest top on the lowest chain of hops found that takes the guest from its lowest site to a site at least 10 Å away, and counts from the lowest site. The search, in r²SCAN, pulled the guest from the low sites in many directions, ran elastic bands between some of them, converged the saddles that mattered, and relaxed to both sides of each. The other methods were run only at the first site and r²SCAN's one or two highest tops, so they can miss their own highest. It's that atom's own barrier, with no field and no other defect. The charge is the whole cell's, and the barrier has no correction for its images. The film's strain energy is that of its atoms as they stand, with the guest taken away, over the untouched film. Its lasting change compares the last site with the first, each emptied and relaxed. Two of the film's atoms count as bonded up to 0.33 Å over their covalent radii's sum, unless both are Si, Ge, B or P and they share two or more N, O or C neighbours. A bond is listed as broken or made only if their distance also changes by over 0.5 Å, and a metal's contacts with metals, Si or Ge aren't listed.", "this_charge's_mean_energy_over_the_stablest_at_mid-gap_eV": {"r²SCAN": 0.0, "HSE06": 0.0}, "mean_barrier_eV": {"r²SCAN": 2.35, "r²SCAN+rVV10": 2.36, "PBEsol": 2.17, "HSE06": 2.31, "DD-PBE0": 2.3}, "methods_spread_percent_of_r²SCAN's": 8, "methods_agree_on_the_cells'_order": true, "rates": {"about": "log₁₀ of the rate a second of such a move, from each method's mean barrier, with an assumed prefactor of 10¹³ a second, no field, and the film and the charge unchanged. An error of 0.2 eV is 1.5 powers of ten at 400 °C.", "100 °C": {"r²SCAN": -18.7, "r²SCAN+rVV10": -18.9, "PBEsol": -16.3, "HSE06": -18.2, "DD-PBE0": -18.1, "r²SCAN's_slowest_and_fastest_cells": [-20.2, -16.8]}, "400 °C": {"r²SCAN": -4.6, "r²SCAN+rVV10": -4.7, "PBEsol": -3.2, "HSE06": -4.3, "DD-PBE0": -4.2, "r²SCAN's_slowest_and_fastest_cells": [-5.4, -3.5]}}, "by_cell": {"cell 1": {"search": "14 paths that a learned potential proposed, 428 pulls and 17 bands met 173 sites and 61 converged saddles, in 14,243 force calls, of which the last 3,732 gained little or nothing.", "barrier_eV": {"r²SCAN": 2.2, "r²SCAN+rVV10": 2.21, "PBEsol": 2.07, "HSE06": 2.16, "DD-PBE0": 2.17}, "r²SCAN": {"lowest_site": {"film's_bonds_changed": {"broken": {"Ti–O": 4}, "made": {"Ti–O": 5}}, "neighbours_Å": "O 1.82, O 1.89, O 1.91, O 1.99, O 2.00", "guest's_Bader_charge_e": 2.01, "cell's_moment_μB": 0, "film's_strain_energy_eV": 3.91, "atoms_within_3.6_Å_of_the_guest_xyz": "O -1.13 1.32 -0.54; O 0.62 -0.95 -1.51; O -0.84 -0.52 1.63; O 1.55 -0.94 0.84; O 1.32 1.50 -0.15; Ti 2.78 0.26 -0.57; Ti 0.06 2.93 -0.56; Ti 1.67 -2.53 -0.36; Ti 1.03 -0.68 2.80; O -0.07 -3.09 0.23; O 1.00 1.19 2.77; Ti -2.38 0.03 2.49; O -0.77 1.05 -3.19; Ti -2.13 1.71 -2.12; O -2.41 -2.50 0.27; O -1.43 -2.24 -2.36; O -0.30 3.36 1.23"}, "highest_top": {"distance_from_the_lowest_site_Å": 5.7, "film's_bonds_changed_since_then": {"broken": {"Ti–O": 6}, "made": {"Ti–O": 6}}, "neighbours_Å": "O 1.73, O 1.78, O 1.79, O 2.25", "guest's_Bader_charge_e": 1.93, "cell's_moment_μB": 0, "film's_strain_energy_eV": 5.33, "atoms_within_3.6_Å_of_the_guest_xyz": "O 1.29 1.01 -0.55; O -0.74 -1.42 -0.79; O -1.16 0.05 1.37; O -1.60 0.96 -1.24; O 1.91 -1.31 1.02; Ti -2.32 -1.28 0.33; Ti 2.61 0.80 0.77; Ti -0.31 2.18 -1.88; O 1.57 0.71 2.43; O -0.31 3.20 -0.44; Ti -0.99 1.14 2.93; Ti -0.71 -3.07 -1.73"}, "hops": [{"top_eV": 2.08, "neighbours_at_the_top_Å": "O 1.74, O 1.82, O 1.88", "next_site_eV": 0.8, "neighbours_there_Å": "O 1.82, O 1.85, O 1.87, O 1.89, O 2.46", "guest_moves_Å": 3.8, "film's_largest_move_Å": 0.7, "lesser_sites_passed": 2}, {"top_eV": 1.88, "top_is": "the highest point of a pull or a band, as no saddle converged", "neighbours_at_the_top_Å": "O 1.88, O 1.92, O 1.95, O 2.00, O 2.02, O 2.40", "next_site_eV": 0.27, "neighbours_there_Å": "O 1.91, O 1.92, O 1.93, O 1.94, O 1.95", "guest_moves_Å": 1.2, "film's_largest_move_Å": 1.1, "lesser_sites_passed": 1}, {"top_eV": 1.94, "neighbours_at_the_top_Å": "O 1.78, O 1.79, O 1.88, O 2.06, O 2.27", "next_site_eV": 1.35, "neighbours_there_Å": "O 1.82, O 1.82, O 1.83, O 1.83", "guest_moves_Å": 2.3, "film's_largest_move_Å": 1.1}, {"top_eV": 2.2, "neighbours_at_the_top_Å": "O 1.73, O 1.78, O 1.79, O 2.25", "next_site_eV": 0.96, "neighbours_there_Å": "O 1.89, O 1.91, O 1.91, O 1.96, O 2.04", "guest_moves_Å": 2.5, "film's_largest_move_Å": 0.7, "lesser_sites_passed": 2}, {"top_eV": 1.91, "neighbours_at_the_top_Å": "O 1.77, O 1.80, O 1.84", "next_site_eV": 0.4, "neighbours_there_Å": "O 1.89, O 1.89, O 1.89, O 1.91", "guest_moves_Å": 3.0, "film's_largest_move_Å": 0.7}, {"top_eV": 1.0, "neighbours_at_the_top_Å": "O 1.80, O 1.83, O 1.86", "next_site_eV": 0.41, "neighbours_there_Å": "O 1.86, O 1.86, O 1.87, O 1.89", "guest_moves_Å": 1.3, "film's_largest_move_Å": 0.5}], "film's_bonds_changed_at_the_end": {"broken": {"Ti–O": 5}, "made": {"Ti–O": 5}}, "lasting_change_in_the_film_eV": -0.52}}, "cell 2": {"search": "6 paths that a learned potential proposed, 346 pulls and 28 bands met 137 sites and 39 converged saddles, in 11,768 force calls, of which the last 3,611 gained little or nothing.", "barrier_eV": {"r²SCAN": 2.4, "r²SCAN+rVV10": 2.42, "PBEsol": 2.22, "HSE06": 2.26, "DD-PBE0": 2.27}, "r²SCAN": {"lowest_site": {"film's_bonds_changed": {"broken": {"Ti–O": 4}, "made": {"Ti–O": 3}}, "neighbours_Å": "O 1.85, O 1.89, O 1.93, O 1.94, O 2.03", "guest's_Bader_charge_e": 2.01, "cell's_moment_μB": 0, "film's_strain_energy_eV": 3.58, "atoms_within_3.6_Å_of_the_guest_xyz": "O 0.77 -1.20 1.18; O 1.57 0.99 -0.37; O -0.48 -0.10 -1.87; O -1.79 -0.24 0.71; O -0.32 1.71 1.06; Ti -2.22 1.81 0.35; O -1.25 2.42 -1.17; Ti 1.60 2.48 0.85; O 2.10 -1.10 -2.00; Ti -2.56 -1.87 0.84; Ti -1.80 1.12 -2.51; Ti 2.53 -0.79 1.99; Ti 3.09 0.16 -1.22; O 2.41 1.16 2.06; Ti 0.66 -1.19 -3.13; O -2.03 -2.74 -0.67; O -3.18 0.95 -1.04; Ti 0.31 -3.01 1.90"}, "highest_top": {"distance_from_the_lowest_site_Å": 2.9, "film's_bonds_changed_since_then": {"broken": {"Ti–O": 5}, "made": {"Ti–O": 6}}, "neighbours_Å": "O 1.77, O 1.79, O 1.88, O 1.94", "guest's_Bader_charge_e": 1.96, "cell's_moment_μB": 0, "film's_strain_energy_eV": 6.46, "atoms_within_3.6_Å_of_the_guest_xyz": "O -0.77 0.77 -1.40; O 0.09 0.44 1.74; O -0.20 -1.86 -0.20; O 1.83 -0.13 -0.63; O -2.48 -0.89 0.07; Ti 1.69 -2.10 -0.43; O 1.82 -1.79 1.52; Ti 1.80 -0.16 2.55; Ti -0.20 2.06 -2.41; Ti -1.99 -1.89 -1.66; O 1.14 2.74 -1.24; Ti -2.19 -2.42 1.14; O -0.70 -1.84 -2.86; Ti -1.56 0.49 3.09"}, "hops": [{"top_eV": 2.19, "neighbours_at_the_top_Å": "O 1.75, O 1.79, O 1.89, O 2.22, O 2.38", "next_site_eV": 1.49, "neighbours_there_Å": "O 1.76, O 1.86, O 1.88, O 1.90", "guest_moves_Å": 2.4, "film's_largest_move_Å": 1.2, "lesser_sites_passed": 3}, {"top_eV": 2.4, "neighbours_at_the_top_Å": "O 1.77, O 1.79, O 1.88, O 1.94", "next_site_eV": 0.19, "neighbours_there_Å": "O 1.90, O 1.94, O 1.98, O 1.98, O 2.11", "guest_moves_Å": 3.3, "film's_largest_move_Å": 2.6, "lesser_sites_passed": 6}, {"top_eV": 2.36, "neighbours_at_the_top_Å": "O 1.73, O 1.76, O 1.78", "next_site_eV": 1.13, "neighbours_there_Å": "O 1.80, O 1.86, O 1.88, O 1.94, O 2.15", "guest_moves_Å": 4.3, "film's_largest_move_Å": 1.1, "lesser_sites_passed": 3}, {"top_eV": 2.36, "neighbours_at_the_top_Å": "O 1.76, O 1.76, O 2.04, O 2.15, O 2.32", "next_site_eV": 0.66, "neighbours_there_Å": "O 1.88, O 1.90, O 1.95, O 1.99, O 2.00", "guest_moves_Å": 3.1, "film's_largest_move_Å": 0.9, "lesser_sites_passed": 5}, {"top_eV": 1.99, "top_is": "the highest point of a pull or a band, as no saddle converged", "neighbours_at_the_top_Å": "O 1.80, O 1.85, O 1.85, O 2.09", "next_site_eV": 1.46, "neighbours_there_Å": "O 1.83, O 1.87, O 1.91, O 1.92", "guest_moves_Å": 4.4, "film's_largest_move_Å": 0.7, "lesser_sites_passed": 6}, {"top_eV": 2.35, "neighbours_at_the_top_Å": "O 1.86, O 1.90, O 1.95, O 1.97", "next_site_eV": 2.07, "neighbours_there_Å": "O 1.83, O 1.96, O 1.96, O 1.99, O 2.06", "guest_moves_Å": 1.7, "film's_largest_move_Å": 1.3, "lesser_sites_passed": 2}], "film's_bonds_changed_at_the_end": {"broken": {"Ti–O": 5}, "made": {"Ti–O": 5}}, "lasting_change_in_the_film_eV": -0.32}}, "cell 3": {"search": "15 paths that a learned potential proposed, 752 pulls and 27 bands met 260 sites and 88 converged saddles, in 25,889 force calls, of which the last 3,832 gained little or nothing. It had gone on from a lower site that was found after it first ended.", "barrier_eV": {"r²SCAN": 2.46, "r²SCAN+rVV10": 2.46, "PBEsol": 2.23, "HSE06": 2.51, "DD-PBE0": 2.44}, "r²SCAN": {"lowest_site": {"film's_bonds_changed": {"broken": {"Ti–O": 7}, "made": {"Ti–O": 6}}, "neighbours_Å": "O 1.86, O 1.87, O 1.91, O 1.95, O 2.00", "guest's_Bader_charge_e": 2.03, "cell's_moment_μB": 0, "film's_strain_energy_eV": 4.32, "atoms_within_3.6_Å_of_the_guest_xyz": "O 0.52 1.24 -1.28; O 1.34 0.10 1.30; O -1.38 0.19 1.30; O 0.32 -1.74 -0.83; O -1.66 -0.11 -1.11; Ti -3.12 -0.11 0.25; Ti -1.54 -2.28 -1.66; Ti 1.94 1.18 -2.31; O -2.62 -2.09 -0.06; Ti 1.47 -0.98 2.99; Ti 2.93 1.17 1.47; O 3.20 0.31 -1.34; Ti 1.37 -2.32 -2.22; Ti -2.02 0.67 -2.80; O 1.35 -0.72 -3.19; O -0.44 -1.47 3.20; O -0.10 2.84 2.15"}, "highest_top": {"distance_from_the_lowest_site_Å": 10.0, "film's_bonds_changed_since_then": {"broken": {"Ti–O": 8}, "made": {"Ti–O": 8}}, "neighbours_Å": "O 1.81, O 1.85, O 1.96, O 1.97", "guest's_Bader_charge_e": 1.95, "cell's_moment_μB": 0, "film's_strain_energy_eV": 3.8, "atoms_within_3.6_Å_of_the_guest_xyz": "O 1.39 -1.11 0.32; O -1.63 -0.88 0.00; O 0.79 1.09 1.42; O -1.03 1.61 -0.49; O -0.80 -0.32 -2.39; O 1.53 1.86 -1.06; Ti -2.11 0.53 -1.57; Ti 0.41 2.81 0.24; Ti 2.64 0.31 1.02; O -0.76 -0.76 2.80; O -2.19 1.03 1.91; Ti -0.68 1.25 2.91; Ti -2.55 -1.01 1.83; Ti -1.51 -2.89 -0.53; O -0.27 -2.80 -1.89; O 2.15 -0.15 -2.75; Ti 1.88 -2.97 0.50"}, "hops": [{"top_eV": 2.14, "neighbours_at_the_top_Å": "O 1.79, O 1.81, O 1.82", "next_site_eV": 1.68, "neighbours_there_Å": "O 1.94, O 1.94, O 1.97, O 1.97, O 2.01, O 2.42", "guest_moves_Å": 2.3, "film's_largest_move_Å": 2.1, "lesser_sites_passed": 6}, {"top_eV": 2.29, "neighbours_at_the_top_Å": "O 1.78, O 1.80, O 1.82", "next_site_eV": 1.24, "neighbours_there_Å": "O 1.87, O 1.88, O 1.91, O 2.01, O 2.07, O 2.48", "guest_moves_Å": 2.8, "film's_largest_move_Å": 0.8, "lesser_sites_passed": 2}, {"top_eV": 2.22, "neighbours_at_the_top_Å": "O 1.78, O 1.83, O 1.84, O 1.84", "next_site_eV": 0.96, "neighbours_there_Å": "O 1.82, O 1.92, O 1.93, O 1.94, O 1.95", "guest_moves_Å": 2.3, "film's_largest_move_Å": 2.3, "lesser_sites_passed": 3}, {"top_eV": 1.77, "neighbours_at_the_top_Å": "O 1.79, O 1.85, O 1.92, O 2.07, O 2.43", "next_site_eV": 0.67, "neighbours_there_Å": "O 1.86, O 1.88, O 1.91, O 1.93, O 2.09", "guest_moves_Å": 2.9, "film's_largest_move_Å": 1.2, "lesser_sites_passed": 1}, {"top_eV": 1.27, "neighbours_at_the_top_Å": "O 1.82, O 1.82, O 1.87, O 1.89, O 2.45", "next_site_eV": 0.62, "neighbours_there_Å": "O 1.85, O 1.88, O 1.90, O 1.94, O 2.14", "guest_moves_Å": 2.9, "film's_largest_move_Å": 0.6, "lesser_sites_passed": 2}, {"top_eV": 2.46, "neighbours_at_the_top_Å": "O 1.81, O 1.85, O 1.96, O 1.97", "next_site_eV": 2.18, "neighbours_there_Å": "O 1.82, O 1.84, O 1.93, O 2.01, O 2.09", "guest_moves_Å": 2.3, "film's_largest_move_Å": 1.0}], "film's_bonds_changed_at_the_end": {"broken": {"Ti–O": 7}, "made": {"Ti–O": 7}}, "lasting_change_in_the_film_eV": -0.54}}}, "doubts": ["Some of these results are doubtful; see the notes after them."], "notes_on_the_results": {"doubts": ["In the single step over the highest top in cell 2, one of the film's atoms moves 1.4 Å, and the guest only 0.2 Å. That may be what frees the guest, or a lower chain may avoid it."]}, "run_times": ["further relaxations at one charge, in r²SCAN at the searches' cutoff, in our DFT code, 3 runs (109 atoms): 3,522 to 3,884 s each on 8 vCPUs (Intel Xeon).", "a stretch of the search for hops, in r²SCAN at the searches' cutoff, in our DFT code, 9 runs (109 atoms): 446 to 7,839 s each on 16 vCPUs (AMD EPYC, Intel Xeon).", "searches for saddles and their ends with a learned potential, and not DFT, 8 runs (109 atoms): 277 to 804 s each on one shared H100.", "saddles from proposed paths, in r²SCAN at the searches' cutoff, in our DFT code, 3 runs (109 atoms): 2,618 to 5,753 s each on 8 vCPUs (AMD EPYC, Intel Xeon).", "bands that could complete a lower chain, in r²SCAN at the searches' cutoff, in our DFT code, 5 runs (109 atoms): 31 to 52 s each on one H100.", "single points in r²SCAN, with the search for lower states, in our DFT code, 13 runs (108 to 109 atoms): 100 to 711 s each on 8 vCPUs (AMD EPYC, AMD EPYC 9755, Intel Xeon, Intel Xeon 6975P-C).", "single points in r²SCAN, then r²SCAN+rVV10, then PBEsol, with the search for lower states, in our DFT code, 9 runs (109 atoms): 106 to 255 s each on 8 vCPUs (AMD EPYC, AMD EPYC 9755, Intel Xeon).", "single points in HSE06, then DD-PBE0, with the search for lower states, in our DFT code, 9 runs (109 atoms): 15 to 21 s each on one H100.", "relaxations of the film with the guest taken out, in r²SCAN at the searches' cutoff, in our DFT code, 4 runs (108 atoms): 169 to 580 s each on 4 vCPUs (AMD EPYC 9755).", "a stretch of the search for hops, in r²SCAN at the searches' cutoff, in our DFT code, 5 runs (109 atoms): 306 to 615 s each on one H100.", "saddles from proposed paths, in r²SCAN at the searches' cutoff, in our DFT code (109 atoms): 109 s on one H100."]}